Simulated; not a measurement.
{"formula": "YGa4", "space_group": "P2_1/m", "property": "relaxed structure and formation energy", "method": {"name": "r²SCAN", "program": "dft", "known_error": "On alloys and other crystals with few anions or none in our tests, it missed measured formation enthalpies by 0.05 eV per atom and volumes by 1.5% on average. Its competing phases and elements may have used any of our builds. Put on one zero, their energies agreed within 0.13 meV per atom in nine of ten, but about one magnetic run in fifty ended in another state."}, "notes": ["A learned potential took the relaxation's first steps, and DFT finished it. No distortion of lower symmetry was looked for, except any that an order of spins or orbitals brings, so the crystal may be unstable against one.", "The hull is built from a list of measured and predicted phases of these elements, in the same method. Most of those were relaxed by a learned potential and then loosely by DFT, which in a few left the potential's cell as it was.", "In our tests the cohesive energies of 22 transition metals missed by 0.4 eV per atom on average, and a compound carries its elements' errors in proportion.", "The states at the Fermi level are averaged over about 0.1 eV.", "A label such as Ga1 counts that element's sites, in the structure's order.", "The formation energy is relative to hcp Y (ferromagnetic in r²SCAN, unlike the real metal; the moments lower that metal by about 40 meV per Y atom) and α-Ga."], "caution": "Some of these results are doubtful; see the notes after them.", "structure": {"cell": {"a": 4.177, "b": 4.181, "c": 11.421, "beta": 100.54}, "sites": [["Y", "2e", 0.0776, 0.25, 0.1615], ["Ga", "2e", 0.3662, 0.25, 0.7364], ["Ga", "2e", 0.5059, 0.25, 0.949], ["Ga", "2e", 0.7443, 0.25, 0.3909], ["Ga", "2e", 0.7896, 0.25, 0.607]], "relaxed_in": "r²SCAN", "before_relaxation": {"source": "a guess, made by putting other elements into another crystal's structure, and relaxing or resizing it with learned potentials", "space_group": "P2_1/m", "cell": {"a": 4.191, "b": 4.197, "c": 11.366, "beta": 100.55}, "sites": [["Y", "2e", 0.082, 0.25, 0.1637], ["Ga", "2e", 0.3592, 0.25, 0.7355], ["Ga", "2e", 0.5169, 0.25, 0.949], ["Ga", "2e", 0.6748, 0.25, 0.3896], ["Ga", "2e", 0.8019, 0.25, 0.6073]]}}, "values": {"formation_energy_eV_per_atom": -0.473, "energy_above_hull_meV_per_atom": 2, "cohesive_energy_eV_per_atom": 3.57, "band_gap_eV": 0.0, "states_at_fermi_level_per_eV_per_atom": 0.23, "unenhanced_sommerfeld_coefficient_mJ_per_K2_per_mol_of_atoms": 0.55, "density_g_per_cm3": 6.23, "volume_Å3_per_atom": 19.61, "magnetic_order": "none", "dimensions_of_bonding": 3, "is_polar": false, "nearest_neighbours_Å": {"Ga–Ga": 2.39, "Y–Ga": 3.08}, "neighbours": {"Y": "14 Ga at 3.08 to 3.46 Å", "Ga1": "5 Ga at 2.39 to 2.59 Å and 4 Y (2 at 3.16 and 2 at 3.18 Å)", "Ga2": "3 Ga (1 at 2.39 and 2 at 2.40 Å) and 6 Y at 3.08 to 3.28 Å", "Ga3": "7 Ga (3 at 2.44 to 2.54 and 4 at 2.85 to 3.06 Å) and 2 Y at 3.18 and 3.46 Å", "Ga4": "7 Ga at 2.44 to 3.06 Å and 2 Y at 3.34 Å"}, "lowest_mixture_of_other_formulas": [{"formula": "YGa6", "space_group": "P4/nbm", "share_of_atoms": 0.56, "formation_energy_eV_per_atom": -0.345, "structure_is_from": "the Materials Project"}, {"formula": "Y3Ga8", "space_group": "C2/m", "share_of_atoms": 0.44, "formation_energy_eV_per_atom": -0.64, "structure_is_by_analogy": true}], "energy_above_that_mixture_meV_per_atom": 2}, "notes_on_the_results": {"notes": ["Learned potentials relaxed some other structures of this formula and put them higher, and DFT didn't calculate them, so one may still be lower.", "No moments survive from a start with parallel spins."]}, "run_times": {"relaxation_and_ground_state": ["The learned potential PET-MAD, first guess at the structure, which DFT may not use (10 atoms): 13 s on 4 vCPUs (AMD EPYC).", "r²SCAN single point, 2 runs (10 atoms): 14 s (168 k-points, light settings) and 23 s (48 k-points, spin-polarised) on 4 vCPUs (Intel Xeon).", "r²SCAN single point, 2 runs (10 atoms): 8 s (168 k-points, spin-polarised, light settings) and 14 s (480 k-points) on 16 vCPUs (Intel Xeon).", "r²SCAN relaxation, 2 runs (10 atoms, 7 steps): 24 s (210 k-points) and 69 s (480 k-points) on 16 vCPUs (Intel Xeon).", "r²SCAN single point with band energies (10 atoms, 240 k-points, bands at 351 k-points): 22 s on 16 vCPUs (Intel Xeon).", "Together these used 40 vCPU-minutes."]}}